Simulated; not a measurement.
{"formula": "AgScTe2", "space_group": "R-3m", "property": "band gap", "method": {"name": "HSE06, without phonons or spin–orbit coupling, but for the values that name the coupling", "program": "dft", "known_error": "In our tests on 80 compounds of Cu or Ag, HSE06 missed the measured gap by 0.35 eV on average, and was usually too narrow."}, "notes": ["The change that spin–orbit coupling makes to the gap is from HSE06 made self-consistent with it.", "Coordinates of k are in the reciprocal axes of the conventional cell."], "caution": "The crystal's structure or ground state is in some doubt; see the notes after the results.", "structure": {"cell": {"a": 4.188, "c": 20.862}, "sites": [["Ag", "3a", 0, 0, 0], ["Sc", "3b", 0, 0, 0.5], ["Te", "6c", 0, 0, 0.2471]], "relaxed_in": "r²SCAN+rVV10", "starting_structure": "a calculated one from the Alexandria database"}, "values": {"band_gap_eV": 1.03, "gap_type": "indirect", "valence_top_at": "zone-boundary point k = (0, 0, 1.5)", "conduction_bottom_at": "zone-boundary point k = (0, 0.5, 1)", "least_direct_gap_eV": 1.71, "least_direct_gap_at": "zone-boundary point k = (0, 0, 1.5)", "band_gap_with_spin_orbit_eV": 0.73, "least_direct_gap_with_spin_orbit_eV": 1.4}, "ground_state": {"method": "r²SCAN+rVV10", "program": "dft", "energy_above_hull_meV_per_atom": 62, "band_gap_eV": 0.55, "band_gap_with_spin_orbit_eV": 0.29, "magnetic_order": "none"}, "notes_on_the_results": {"notes": ["The remaining notes are on the crystal's structure and ground state.", "Another structure of this formula, one built by analogy with a form of AgScSe₂, in space group P-3m1, lies 58 meV per atom below the crystal."]}, "run_times": {"this_property": ["HSE06 single point with band energies (4 atoms, 196 k-points, bands at 6 k-points): 11 s on 16 vCPUs (AMD EPYC).", "HSE06 single point, 2 runs (4 atoms): 3 s (32 k-points) and 17 s (196 k-points) on 16 vCPUs.", "HSE06+SOC single point (4 atoms, 32 k-points): 12 s on 16 vCPUs (AMD EPYC).", "Together these used 11 vCPU-minutes."]}}